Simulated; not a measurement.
{"series": "Ions by the loss of I from GaCl₃₋ₙIₙ, in the gas", "what_changes": "the number of Cl ligands that I replaces, n", "about": "These values are gathered from the members' own records, and the series may have further members that aren't given here. A pair of members is compared in the methods that have both. The methods disagree on it if two put it in opposite orders, each by more than any stated margin, and it's otherwise too close to tell if one is within that margin. Signs are counted likewise. A percentage is null where the mean size is within the margin. Agreement between methods doesn't show that they're right.", "quantities": [{"quantity": "the threshold at 0 K of dissociative attachment, with the electron on what is lost, in eV", "methods_and_checks": ["A threshold is the least energy that an electron has to bring for the parts at rest, with no barrier or resonance calculated, and a negative one means that the step gives out energy. Single points in PySCF, in a triple-zeta basis with diffuse functions (quadruple zeta for CCSD(T)), on ωB97X-D3(BJ) structures, with a shared spin–orbit shift and, unless the value is vertical, zero-point energy. A member may never have been made. Each ion has the lowest form that any start reached. Other isomers weren't searched for, and may lie lower. Thresholds of attachment aren't checked against measurements."], "members": [{"member": "e⁻ + GaCl2I → GaCl2 + I⁻", "ωB97M-V": -0.11, "PBE0-D3(BJ)": -0.07, "r²SCAN-D4": -0.13, "B2GP-PLYP-D3(BJ)": 0.03, "CCSD(T)": -0.03}, {"member": "e⁻ + GaClI2 → GaClI + I⁻", "ωB97M-V": -0.19, "PBE0-D3(BJ)": -0.14, "r²SCAN-D4": -0.21, "B2GP-PLYP-D3(BJ)": -0.05, "CCSD(T)": -0.11}, {"member": "e⁻ + GaI3 → GaI2 + I⁻", "ωB97M-V": -0.25, "PBE0-D3(BJ)": -0.2, "r²SCAN-D4": -0.27, "B2GP-PLYP-D3(BJ)": -0.1, "CCSD(T)": -0.17}], "agreement": {"margin": 0.05, "all methods": {"on_each_member's_sign": {"agree": 1, "disagree": 0, "too_close_to_tell": 2}, "on_each_pair's_order": {"agree": 2, "disagree": 0, "too_close_to_tell": 1}}, "PBE0-D3(BJ) against ωB97M-V": {"on_each_member's_sign": {"agree": 3, "disagree": 0}, "on_each_pair's_order": {"agree": 3, "disagree": 0}, "mean_difference": 0.0467, "mean_absolute_difference_as_percent_of_the_mean_size": 25.5, "mean_absolute_difference_in_changes_between_members_as_percent_of_their_mean_size": 7.1}, "r²SCAN-D4 against ωB97M-V": {"on_each_member's_sign": {"agree": 3, "disagree": 0}, "on_each_pair's_order": {"agree": 3, "disagree": 0}, "mean_difference": -0.02, "mean_absolute_difference_as_percent_of_the_mean_size": 10.9, "mean_absolute_difference_in_changes_between_members_as_percent_of_their_mean_size": 0.0}, "B2GP-PLYP-D3(BJ) against ωB97M-V": {"on_each_member's_sign": {"agree": 1, "disagree": 0, "too_close_to_tell": 2}, "on_each_pair's_order": {"agree": 2, "disagree": 0, "too_close_to_tell": 1}, "mean_difference": 0.143, "mean_absolute_difference_as_percent_of_the_mean_size": 78.2, "mean_absolute_difference_in_changes_between_members_as_percent_of_their_mean_size": 7.1}, "CCSD(T) against ωB97M-V": {"on_each_member's_sign": {"agree": 2, "disagree": 0, "too_close_to_tell": 1}, "on_each_pair's_order": {"agree": 3, "disagree": 0}, "mean_difference": 0.08, "mean_absolute_difference_as_percent_of_the_mean_size": 43.6, "mean_absolute_difference_in_changes_between_members_as_percent_of_their_mean_size": 0.0}}}, {"quantity": "the threshold at 0 K of dissociative ionisation, in eV", "methods_and_checks": ["A threshold is the least energy that an electron has to bring for the parts at rest, with no barrier or resonance calculated, and a negative one means that the step gives out energy. Single points in PySCF, in a triple-zeta basis with diffuse functions (quadruple zeta for CCSD(T)), on ωB97X-D3(BJ) structures, with a shared spin–orbit shift and, unless the value is vertical, zero-point energy. A member may never have been made. Each ion has the lowest form that any start reached. Other isomers weren't searched for, and may lie lower. The check that follows covers only the members that are marked as within it. On 16 measured thresholds of dissociative ionisation (of halomethanes, three hydrides and three carbonyls), ωB97M-V is off by a mean of 0.25 eV (2.1%), which passes the limit of 3% that was set beforehand, as do its trends."], "members": [{"member": "e⁻ + GaCl2I → GaCl2⁺ + I + 2 e⁻", "ωB97M-V": 10.94, "PBE0-D3(BJ)": 11.07, "r²SCAN-D4": 11.14, "B2GP-PLYP-D3(BJ)": 11.05, "CCSD(T)": 11.03}, {"member": "e⁻ + GaClI2 → GaClI⁺ + I + 2 e⁻", "ωB97M-V": 10.47, "PBE0-D3(BJ)": 10.59, "r²SCAN-D4": 10.64, "B2GP-PLYP-D3(BJ)": 10.54, "CCSD(T)": 10.51}, {"member": "e⁻ + GaI3 → GaI2⁺ + I + 2 e⁻", "ωB97M-V": 10.1, "PBE0-D3(BJ)": 10.2, "r²SCAN-D4": 10.23, "B2GP-PLYP-D3(BJ)": 10.13, "CCSD(T)": 10.1}], "agreement": {"margin": 0.05, "all methods": {"on_each_member's_sign": {"agree": 3, "disagree": 0}, "on_each_pair's_order": {"agree": 3, "disagree": 0}}, "PBE0-D3(BJ) against ωB97M-V": {"on_each_member's_sign": {"agree": 3, "disagree": 0}, "on_each_pair's_order": {"agree": 3, "disagree": 0}, "mean_difference": 0.117, "mean_absolute_difference_as_percent_of_the_mean_size": 1.1, "mean_absolute_difference_in_changes_between_members_as_percent_of_their_mean_size": 3.6}, "r²SCAN-D4 against ωB97M-V": {"on_each_member's_sign": {"agree": 3, "disagree": 0}, "on_each_pair's_order": {"agree": 3, "disagree": 0}, "mean_difference": 0.167, "mean_absolute_difference_as_percent_of_the_mean_size": 1.6, "mean_absolute_difference_in_changes_between_members_as_percent_of_their_mean_size": 8.3}, "B2GP-PLYP-D3(BJ) against ωB97M-V": {"on_each_member's_sign": {"agree": 3, "disagree": 0}, "on_each_pair's_order": {"agree": 3, "disagree": 0}, "mean_difference": 0.07, "mean_absolute_difference_as_percent_of_the_mean_size": 0.7, "mean_absolute_difference_in_changes_between_members_as_percent_of_their_mean_size": 9.5}, "CCSD(T) against ωB97M-V": {"on_each_member's_sign": {"agree": 3, "disagree": 0}, "on_each_pair's_order": {"agree": 3, "disagree": 0}, "mean_difference": 0.0433, "mean_absolute_difference_as_percent_of_the_mean_size": 0.4, "mean_absolute_difference_in_changes_between_members_as_percent_of_their_mean_size": 10.7}}}, {"quantity": "the threshold at 0 K of dissociative attachment, with the electron on what remains, in eV", "methods_and_checks": ["A threshold is the least energy that an electron has to bring for the parts at rest, with no barrier or resonance calculated, and a negative one means that the step gives out energy. Single points in PySCF, in a triple-zeta basis with diffuse functions (quadruple zeta for CCSD(T)), on ωB97X-D3(BJ) structures, with a shared spin–orbit shift and, unless the value is vertical, zero-point energy. A member may never have been made. Each ion has the lowest form that any start reached. Other isomers weren't searched for, and may lie lower. Thresholds of attachment aren't checked against measurements."], "members": [{"member": "e⁻ + GaCl2I → GaCl2⁻ + I", "ωB97M-V": -0.3, "PBE0-D3(BJ)": -0.08, "r²SCAN-D4": -0.07, "B2GP-PLYP-D3(BJ)": -0.08, "CCSD(T)": -0.19}, {"member": "e⁻ + GaClI2 → GaClI⁻ + I", "ωB97M-V": -0.44, "PBE0-D3(BJ)": -0.21, "r²SCAN-D4": -0.2, "B2GP-PLYP-D3(BJ)": -0.19, "CCSD(T)": -0.32}, {"member": "e⁻ + GaI3 → GaI2⁻ + I", "ωB97M-V": -0.54, "PBE0-D3(BJ)": -0.3, "r²SCAN-D4": -0.29, "B2GP-PLYP-D3(BJ)": -0.27, "CCSD(T)": -0.42}], "agreement": {"margin": 0.05, "all methods": {"on_each_member's_sign": {"agree": 3, "disagree": 0}, "on_each_pair's_order": {"agree": 3, "disagree": 0}}, "PBE0-D3(BJ) against ωB97M-V": {"on_each_member's_sign": {"agree": 3, "disagree": 0}, "on_each_pair's_order": {"agree": 3, "disagree": 0}, "mean_difference": 0.23, "mean_absolute_difference_as_percent_of_the_mean_size": 53.9, "mean_absolute_difference_in_changes_between_members_as_percent_of_their_mean_size": 8.3}, "r²SCAN-D4 against ωB97M-V": {"on_each_member's_sign": {"agree": 3, "disagree": 0}, "on_each_pair's_order": {"agree": 3, "disagree": 0}, "mean_difference": 0.24, "mean_absolute_difference_as_percent_of_the_mean_size": 56.2, "mean_absolute_difference_in_changes_between_members_as_percent_of_their_mean_size": 8.3}, "B2GP-PLYP-D3(BJ) against ωB97M-V": {"on_each_member's_sign": {"agree": 3, "disagree": 0}, "on_each_pair's_order": {"agree": 3, "disagree": 0}, "mean_difference": 0.247, "mean_absolute_difference_as_percent_of_the_mean_size": 57.8, "mean_absolute_difference_in_changes_between_members_as_percent_of_their_mean_size": 20.8}, "CCSD(T) against ωB97M-V": {"on_each_member's_sign": {"agree": 3, "disagree": 0}, "on_each_pair's_order": {"agree": 3, "disagree": 0}, "mean_difference": 0.117, "mean_absolute_difference_as_percent_of_the_mean_size": 27.3, "mean_absolute_difference_in_changes_between_members_as_percent_of_their_mean_size": 4.2}}}]}